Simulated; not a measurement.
{"formula": "W2NiIr9", "space_group": "P4/mmm", "property": "relaxed structure and formation energy", "method": {"name": "r²SCAN", "program": "dft", "known_error": "On magnetic metals in our tests, it missed measured formation enthalpies by 0.08 eV per atom and volumes by 2% on average. Its competing phases and elements may have used any of our builds. Put on one zero, their energies agreed within 0.13 meV per atom in nine of ten, but about one magnetic run in fifty ended in another state."}, "notes": ["A learned potential took the relaxation's first steps, and DFT finished it. No distortion of lower symmetry was looked for, except any that an order of spins or orbitals brings, so the crystal may be unstable against one.", "The values with spin–orbit coupling rest on a further run, with no atom moved and the spins started along c. All the others leave it out.", "The hull is built from a list of measured and predicted phases of these elements, in the same method. Most of those were relaxed by a learned potential and then loosely by DFT, which in a few left the potential's cell as it was.", "In our tests the cohesive energies of 22 transition metals missed by 0.4 eV per atom on average, and a compound carries its elements' errors in proportion.", "The states at the Fermi level are averaged over about 0.1 eV.", "A label such as Ir1 counts that element's sites, in the structure's order.", "The formation energy is relative to bcc W, ferromagnetic fcc Ni and fcc Ir.", "Our list of phases has no other structure of this formula, so none was compared."], "caution": "Some of these results are doubtful; see the notes after them.", "values": {"formation_energy_eV_per_atom": -0.236, "energy_above_hull_meV_per_atom": 14, "cohesive_energy_eV_per_atom": 7.29, "band_gap_eV": 0.0, "states_at_fermi_level_per_eV_per_atom": 0.56, "unenhanced_sommerfeld_coefficient_mJ_per_K2_per_mol_of_atoms": 1.32, "density_g_per_cm3": 21.02, "volume_Å3_per_atom": 14.19, "magnetic_order": "antiferromagnetic", "kind_of_order_is_decided_in_this_method": true, "net_moment_μB_per_formula_unit": 0.0, "formation_energy_with_spin_orbit_eV_per_atom": -0.231, "band_gap_with_spin_orbit_eV": 0.0, "states_at_fermi_level_with_spin_orbit_per_eV_per_atom": 0.56, "dimensions_of_bonding": 3, "is_polar": false, "nearest_neighbours_Å": {"W–Ir": 2.64, "Ir–Ir": 2.71, "Ni–Ir": 2.72}, "neighbours": {"W": "12 Ir (4 at 2.64, 4 at 2.73 and 4 at 2.79 Å) [cuboctahedron]", "Ni": "12 Ir at 2.72 Å [cuboctahedron]", "Ir1": "8 Ir at 2.72 Å and 4 Ni at 2.72 Å [cuboctahedron]", "Ir2": "8 Ir (4 at 2.71 and 4 at 2.72 Å) and 4 W at 2.79 Å [cuboctahedron]", "Ir3": "8 Ir at 2.71 Å and 4 W at 2.73 Å [cuboctahedron]", "Ir4": "2 W at 2.64 Å, 8 Ir (2 at 2.71 and 6 at 2.72 Å) and 2 Ni at 2.72 Å [cuboctahedron]"}, "shortest_distances_of_other_pairs_Å": {"W–Ni": 3.73, "W–W": 3.85, "Ni–Ni": 3.85}, "lowest_mixture_of_other_formulas": [{"formula": "WIr3", "space_group": "P6_3/mmc", "share_of_atoms": 0.533, "formation_energy_eV_per_atom": -0.367, "structure_is_from": "the Materials Project"}, {"formula": "WIr8", "space_group": "I4/mmm", "share_of_atoms": 0.3, "formation_energy_eV_per_atom": -0.169, "structure_is_from": "Alexandria"}, {"formula": "NiIr", "space_group": "I4_1/amd", "share_of_atoms": 0.167, "formation_energy_eV_per_atom": -0.021, "structure_is_from": "Alexandria"}], "energy_above_that_mixture_meV_per_atom": 14}, "structure": {"cell": {"a": 3.852, "c": 11.478}, "sites": [["W", "2g", 0, 0, 0.3245], ["Ni", "1a", 0, 0, 0], ["Ir", "1c", 0.5, 0.5, 0], ["Ir", "2e", 0, 0.5, 0.5], ["Ir", "2h", 0.5, 0.5, 0.3335], ["Ir", "4i", 0, 0.5, 0.1674]], "relaxed_in": "r²SCAN", "before_relaxation": {"source": "a calculated one from the Alexandria database", "space_group": "P4/mmm", "cell": {"a": 3.877, "c": 11.594}, "sites": [["W", "2g", 0, 0, 0.325], ["Ni", "1a", 0, 0, 0], ["Ir", "1c", 0.5, 0.5, 0], ["Ir", "2e", 0, 0.5, 0.5], ["Ir", "2h", 0.5, 0.5, 0.3336], ["Ir", "4i", 0, 0.5, 0.1673]]}}, "notes_on_the_results": {"notes": ["Only some starts reach its moments, and DFT often gives such a metal moments that the real one lacks, so this one's may not be real."]}, "run_times": {"relaxation_and_ground_state": ["The learned potential PET-OMat, first guess at the structure, which DFT may not use (12 atoms): 8 s on 4 vCPUs (AMD EPYC).", "r²SCAN single point, 10 runs (12 atoms): from 6 s (243 k-points, light settings) to 16 s (243 k-points, spin-polarised, light settings) on 4 vCPUs (AMD EPYC), summing to 99 s.", "r²SCAN single point, 4 runs (24 atoms, spin-polarised): from 17 s (98 k-points, light settings) to 62 s (320 k-points) on 16 vCPUs (Intel Xeon), summing to 2.0 min.", "r²SCAN relaxation, 5 runs: from 7 s (12 atoms, 256 k-points, 4 steps) to 73 s (24 atoms, 320 k-points, spin-polarised, 4 steps) on 16 vCPUs (Intel Xeon), summing to 2.4 min.", "r²SCAN single point, 2 runs (24 atoms, 100 k-points, spin-polarised, light settings): 2.9 to 4.0 min each on 16 vCPUs (Intel Xeon).", "r²SCAN single point, 2 runs (24 atoms, 320 k-points, spin-polarised): 4.2 to 4.5 min each on 32 vCPUs (Intel Xeon).", "r²SCAN relaxation (24 atoms, 120 k-points, spin-polarised, 4 steps): 16 min on 16 vCPUs (Intel Xeon).", "r²SCAN relaxation (24 atoms, 320 k-points, spin-polarised, 4 steps): 8.9 min on 32 vCPUs (AMD EPYC).", "r²SCAN single point with band energies (24 atoms, 320 k-points, bands at 113 k-points, spin-polarised): 1.9 min on 16 vCPUs (Intel Xeon).", "r²SCAN single point with density of states (24 atoms, 60 k-points, 480-point k-mesh for the density of states, spin-polarised): 39 s on 16 vCPUs (Intel Xeon).", "r²SCAN+SOC single point with density of states (24 atoms, 60 k-points, 480-point k-mesh for the density of states): 3.1 min on 16 vCPUs (Intel Xeon).", "Together these used 18 vCPU-hours."]}}